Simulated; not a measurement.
{"series": "AlN with 4 X on cation sites and 4 O on anion sites, in a cell of 48 formula units, stress-free", "what_changes": "the element X", "about": "These values are gathered from the members' own records, and the series may have further members that aren't given here. A pair of members is compared in the methods that have both. The methods disagree on it if two put it in opposite orders, each by more than any stated margin, and it's otherwise too close to tell if one is within that margin. Signs are counted likewise. A percentage is null where the mean size is within the margin. Agreement between methods doesn't show that they're right.", "quantities": [{"quantity": "the rock salt phase's energy over the wurtzite phase's, in meV per formula unit", "methods_and_checks": ["DFT, from structures that the learned potential PET-MAD proposed. Each semilocal functional has its own relaxations, and any other method is a single point on those of r²SCAN+rVV10. Rock salt's cations are always quasi-random. The nearest checks against measurements follow, for r²SCAN+rVV10. The dopant's share past which rock salt is lower than wurtzite, against where it first appears in films: 33% off on 4 values (mark 25%). This missed our marks. It's 49% against 35 to 40% in AlScN, 37% against 58% in ZnMgO, and 19% against 30% in AlCrN."], "members": [{"member": "Mg", "r²SCAN+rVV10": 250.1, "r²SCAN": 291.1, "PBEsol": 168.8, "LDA": 150.8, "HSE06": 247.1}, {"member": "Ca", "r²SCAN+rVV10": 310.6, "r²SCAN": 351.7, "PBEsol": 220.0, "LDA": 204.2, "HSE06": 310.9}, {"member": "Zn", "r²SCAN+rVV10": 326.0, "r²SCAN": 368.2, "PBEsol": 243.2, "LDA": 229.7, "HSE06": 323.5}, {"member": "Be", "r²SCAN+rVV10": 307.0, "r²SCAN": 346.8, "PBEsol": 217.8, "LDA": 202.4, "HSE06": 300.1}], "agreement": {"margin": 2.0, "all methods": {"on_each_member's_sign": {"agree": 4, "disagree": 0}, "on_each_pair's_order": {"agree": 5, "disagree": 0, "too_close_to_tell": 1}}, "r²SCAN against r²SCAN+rVV10": {"on_each_member's_sign": {"agree": 4, "disagree": 0}, "on_each_pair's_order": {"agree": 6, "disagree": 0}, "mean_difference": 41.0, "mean_absolute_difference_as_percent_of_the_mean_size": 13.7, "mean_absolute_difference_in_changes_between_members_as_percent_of_their_mean_size": 3.2}, "PBEsol against r²SCAN+rVV10": {"on_each_member's_sign": {"agree": 4, "disagree": 0}, "on_each_pair's_order": {"agree": 6, "disagree": 0}, "mean_difference": -86.0, "mean_absolute_difference_as_percent_of_the_mean_size": 28.8, "mean_absolute_difference_in_changes_between_members_as_percent_of_their_mean_size": 14.8}, "LDA against r²SCAN+rVV10": {"on_each_member's_sign": {"agree": 4, "disagree": 0}, "on_each_pair's_order": {"agree": 5, "disagree": 0, "too_close_to_tell": 1}, "mean_difference": -102.0, "mean_absolute_difference_as_percent_of_the_mean_size": 34.1, "mean_absolute_difference_in_changes_between_members_as_percent_of_their_mean_size": 15.4}, "HSE06 against r²SCAN+rVV10": {"on_each_member's_sign": {"agree": 4, "disagree": 0}, "on_each_pair's_order": {"agree": 6, "disagree": 0}, "mean_difference": -3.03, "mean_absolute_difference_as_percent_of_the_mean_size": 1.1, "mean_absolute_difference_in_changes_between_members_as_percent_of_their_mean_size": 9.6}}}, {"quantity": "the wurtzite phase's gap, in eV", "methods_and_checks": ["DFT, from structures that the learned potential PET-MAD proposed. Each semilocal functional has its own relaxations, and any other method is a single point on those of r²SCAN+rVV10. The gap counts a defect's level. The nearest checks against measurements follow. The HSE06 gap, against AlScN, AlBN, AlYN and ZnMgO films: 12% off on 13 values (mark 10%); the changes are 39% off; 7 of 8 go the right way. This missed our marks."], "members": [{"member": "Mg", "r²SCAN+rVV10": 4.36, "r²SCAN": 4.37, "PBEsol": 3.61, "LDA": 3.88, "HSE06": 5.12}, {"member": "Ca", "r²SCAN+rVV10": 3.83, "r²SCAN": 3.85, "PBEsol": 3.17, "LDA": 3.42, "HSE06": 4.63}, {"member": "Zn", "r²SCAN+rVV10": 4.04, "r²SCAN": 4.05, "PBEsol": 3.38, "LDA": 3.62, "HSE06": 4.88}, {"member": "Be", "r²SCAN+rVV10": 4.8, "r²SCAN": 4.82, "PBEsol": 4.02, "LDA": 4.3, "HSE06": 5.56}], "agreement": {"margin": 0.03, "all methods": {"on_each_member's_sign": {"agree": 4, "disagree": 0}, "on_each_pair's_order": {"agree": 6, "disagree": 0}}, "r²SCAN against r²SCAN+rVV10": {"on_each_member's_sign": {"agree": 4, "disagree": 0}, "on_each_pair's_order": {"agree": 6, "disagree": 0}, "mean_difference": 0.015, "mean_absolute_difference_as_percent_of_the_mean_size": 0.4, "mean_absolute_difference_in_changes_between_members_as_percent_of_their_mean_size": 1.2}, "PBEsol against r²SCAN+rVV10": {"on_each_member's_sign": {"agree": 4, "disagree": 0}, "on_each_pair's_order": {"agree": 6, "disagree": 0}, "mean_difference": -0.713, "mean_absolute_difference_as_percent_of_the_mean_size": 16.7, "mean_absolute_difference_in_changes_between_members_as_percent_of_their_mean_size": 13.9}, "LDA against r²SCAN+rVV10": {"on_each_member's_sign": {"agree": 4, "disagree": 0}, "on_each_pair's_order": {"agree": 6, "disagree": 0}, "mean_difference": -0.453, "mean_absolute_difference_as_percent_of_the_mean_size": 10.6, "mean_absolute_difference_in_changes_between_members_as_percent_of_their_mean_size": 10.2}, "HSE06 against r²SCAN+rVV10": {"on_each_member's_sign": {"agree": 4, "disagree": 0}, "on_each_pair's_order": {"agree": 6, "disagree": 0}, "mean_difference": 0.79, "mean_absolute_difference_as_percent_of_the_mean_size": 18.6, "mean_absolute_difference_in_changes_between_members_as_percent_of_their_mean_size": 8.7}}}, {"quantity": "the barrier to uniform reversal by the layered hexagonal structure, in meV per formula unit", "methods_and_checks": ["DFT, from structures that the learned potential PET-MAD proposed. Each semilocal functional has its own relaxations, and any other method is a single point on those of r²SCAN+rVV10. A barrier is its top over the starting state, so it leaves out the larger climb from any lower structure on the way. Barriers have no measured values. The nearest checks against measurements follow, for r²SCAN+rVV10. The steepest slope of a uniform reversal's energy against its polarisation, in stress-free cells, against alloy films' coercive fields: 4.0 times as large on 9 values (mark 50%). This missed our marks. In clamped AlScN it's 6 times. Films switch by nuclei and moving walls. That slope's relative changes, against those of coercive fields: the changes are 39% off; 12 of 14 go the right way. This met our marks."], "members": [{"member": "Mg", "r²SCAN+rVV10": 185.5, "r²SCAN": 194.2, "PBEsol": 157.7, "LDA": 155.0, "HSE06": 184.6}, {"member": "Ca", "note": "No value, as the reversed state had 1 of its 24 columns turn back."}, {"member": "Zn", "r²SCAN+rVV10": 225.7, "r²SCAN": 235.1, "PBEsol": 195.8, "LDA": 195.0, "HSE06": 223.7}, {"member": "Be", "r²SCAN+rVV10": 220.6, "r²SCAN": 230.4, "PBEsol": 187.8, "LDA": 185.5, "HSE06": 220.1}], "agreement": {"margin": 2.0, "all methods": {"on_each_member's_sign": {"agree": 3, "disagree": 0}, "on_each_pair's_order": {"agree": 3, "disagree": 0}}, "r²SCAN against r²SCAN+rVV10": {"on_each_member's_sign": {"agree": 3, "disagree": 0}, "on_each_pair's_order": {"agree": 3, "disagree": 0}, "mean_difference": 9.3, "mean_absolute_difference_as_percent_of_the_mean_size": 4.4, "mean_absolute_difference_in_changes_between_members_as_percent_of_their_mean_size": 2.7}, "PBEsol against r²SCAN+rVV10": {"on_each_member's_sign": {"agree": 3, "disagree": 0}, "on_each_pair's_order": {"agree": 3, "disagree": 0}, "mean_difference": -30.2, "mean_absolute_difference_as_percent_of_the_mean_size": 14.3, "mean_absolute_difference_in_changes_between_members_as_percent_of_their_mean_size": 12.4}, "LDA against r²SCAN+rVV10": {"on_each_member's_sign": {"agree": 3, "disagree": 0}, "on_each_pair's_order": {"agree": 3, "disagree": 0}, "mean_difference": -32.1, "mean_absolute_difference_as_percent_of_the_mean_size": 15.2, "mean_absolute_difference_in_changes_between_members_as_percent_of_their_mean_size": 11.4}, "HSE06 against r²SCAN+rVV10": {"on_each_member's_sign": {"agree": 3, "disagree": 0}, "on_each_pair's_order": {"agree": 3, "disagree": 0}, "mean_difference": -1.13, "mean_absolute_difference_as_percent_of_the_mean_size": 0.5, "mean_absolute_difference_in_changes_between_members_as_percent_of_their_mean_size": 3.7}}}, {"quantity": "the barrier on the lowest free path found, in meV per formula unit", "methods_and_checks": ["DFT, from structures that the learned potential PET-MAD proposed. Each semilocal functional has its own relaxations, and any other method is a single point on those of r²SCAN+rVV10. A barrier is its top over the starting state, so it leaves out the larger climb from any lower structure on the way. On a free path the rows of atoms needn't reverse in step, so its barrier depends on the cell's size. The main method is r²SCAN+rVV10. The other methods have only the saddle that is highest in the main one. Barriers have no measured values. The nearest checks against measurements follow, for r²SCAN+rVV10. The steepest slope of a uniform reversal's energy against its polarisation, in stress-free cells, against alloy films' coercive fields: 4.0 times as large on 9 values (mark 50%). This missed our marks. In clamped AlScN it's 6 times. Films switch by nuclei and moving walls. That slope's relative changes, against those of coercive fields: the changes are 39% off; 12 of 14 go the right way. This met our marks."], "members": [{"member": "Mg", "r²SCAN+rVV10": 80.8, "r²SCAN": 77.5, "PBEsol": 78.7, "LDA": 81.8, "HSE06": 77.8}, {"member": "Ca", "note": "No value, for a reason that its own record gives."}, {"member": "Zn", "r²SCAN+rVV10": 89.5, "r²SCAN": 85.8, "PBEsol": 86.9, "LDA": 90.8, "HSE06": 85.4}, {"member": "Be", "r²SCAN+rVV10": 82.7, "r²SCAN": 79.3, "PBEsol": 80.3, "LDA": 83.3, "HSE06": 79.7}], "agreement": {"margin": 2.0, "all methods": {"on_each_member's_sign": {"agree": 3, "disagree": 0}, "on_each_pair's_order": {"agree": 2, "disagree": 0, "too_close_to_tell": 1}}, "r²SCAN against r²SCAN+rVV10": {"on_each_member's_sign": {"agree": 3, "disagree": 0}, "on_each_pair's_order": {"agree": 2, "disagree": 0, "too_close_to_tell": 1}, "mean_difference": -3.47, "mean_absolute_difference_as_percent_of_the_mean_size": 4.1, "mean_absolute_difference_in_changes_between_members_as_percent_of_their_mean_size": 4.6}, "PBEsol against r²SCAN+rVV10": {"on_each_member's_sign": {"agree": 3, "disagree": 0}, "on_each_pair's_order": {"agree": 2, "disagree": 0, "too_close_to_tell": 1}, "mean_difference": -2.37, "mean_absolute_difference_as_percent_of_the_mean_size": 2.8, "mean_absolute_difference_in_changes_between_members_as_percent_of_their_mean_size": 5.7}, "LDA against r²SCAN+rVV10": {"on_each_member's_sign": {"agree": 3, "disagree": 0}, "on_each_pair's_order": {"agree": 2, "disagree": 0, "too_close_to_tell": 1}, "mean_difference": 0.967, "mean_absolute_difference_as_percent_of_the_mean_size": 1.1, "mean_absolute_difference_in_changes_between_members_as_percent_of_their_mean_size": 8.0}, "HSE06 against r²SCAN+rVV10": {"on_each_member's_sign": {"agree": 3, "disagree": 0}, "on_each_pair's_order": {"agree": 2, "disagree": 0, "too_close_to_tell": 1}, "mean_difference": -3.37, "mean_absolute_difference_as_percent_of_the_mean_size": 4.0, "mean_absolute_difference_in_changes_between_members_as_percent_of_their_mean_size": 12.6}}}, {"quantity": "the polarisation that reverses by the layered hexagonal structure, in μC/cm²", "methods_and_checks": ["DFT, from structures that the learned potential PET-MAD proposed. Each semilocal functional has its own relaxations, and any other method is a single point on those of r²SCAN+rVV10. The nearest checks against measurements follow, for r²SCAN+rVV10. The polarisation, against the remanent one of AlScN, AlBN, AlYN, AlGdN, GaScN and ZnMgO films: 7% off on 15 values (mark 10%); the changes are 37% off; 6 of 6 go the right way. This met our marks."], "members": [{"member": "Mg", "r²SCAN+rVV10": 128.7, "r²SCAN": 128.5, "PBEsol": 127.5, "LDA": 129.6}, {"member": "Ca", "note": "No value, as the reversed state had 1 of its 24 columns turn back."}, {"member": "Zn", "r²SCAN+rVV10": 131.1, "r²SCAN": 130.8, "PBEsol": 130.1, "LDA": 132.4}, {"member": "Be", "r²SCAN+rVV10": 133.8, "r²SCAN": 133.6, "PBEsol": 132.7, "LDA": 134.8}], "agreement": {"margin": 0.3, "all methods": {"on_each_member's_sign": {"agree": 3, "disagree": 0}, "on_each_pair's_order": {"agree": 3, "disagree": 0}}, "r²SCAN against r²SCAN+rVV10": {"on_each_member's_sign": {"agree": 3, "disagree": 0}, "on_each_pair's_order": {"agree": 3, "disagree": 0}, "mean_difference": -0.233, "mean_absolute_difference_as_percent_of_the_mean_size": 0.2, "mean_absolute_difference_in_changes_between_members_as_percent_of_their_mean_size": 2.0}, "PBEsol against r²SCAN+rVV10": {"on_each_member's_sign": {"agree": 3, "disagree": 0}, "on_each_pair's_order": {"agree": 3, "disagree": 0}, "mean_difference": -1.1, "mean_absolute_difference_as_percent_of_the_mean_size": 0.8, "mean_absolute_difference_in_changes_between_members_as_percent_of_their_mean_size": 3.9}, "LDA against r²SCAN+rVV10": {"on_each_member's_sign": {"agree": 3, "disagree": 0}, "on_each_pair's_order": {"agree": 3, "disagree": 0}, "mean_difference": 1.07, "mean_absolute_difference_as_percent_of_the_mean_size": 0.8, "mean_absolute_difference_in_changes_between_members_as_percent_of_their_mean_size": 7.8}}}]}